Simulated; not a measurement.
{"material": "amorphous SiO₂/largely crystalline HfO₂ with an oxide layer of 75% Gd and 25% Th", "family": "dipole layers between amorphous silica and largely crystalline hafnia", "design": {"dopant": "Gd", "codopant": "Th", "share": 25}, "added_cations_1e14_per_cm2": {"Gd": 5.44, "Th": 1.81}, "method": "Learned potentials made this structure. NEP89 quenched the two films, and PET-MAD relaxed them, and then, with every mass set to 25 u, melted the middle of the stack at 5000 K, held it at 3200 K for 4.5 ps, cooled it to 1400 K in 9 ps and then to 100 K, and relaxed it. r²SCAN in VASP at 420 eV (PAW, Γ point, dipole correction) then relaxed it for up to 12 steps, towards 0.12 eV/Å. Atoms tagged 0 stayed where the potentials put them, and those tagged 2 moved as one body. A threshold shift is the vacuum step of a blank, which is the same stack with a layer of HfO₂, less this stack's. The learned potential is poor for open 4f shells, so it melted Y in place of Gd, and only the DFT relaxation tells the two apart. There Gd is trivalent, with its 4f electrons held in the core, so their levels are left out of the gap. Our DFT code has no PAW file of Eu, Gd or Yb with 4f in the core, so VASP calculated these cells. The undoped ones are our DFT code's.", "check_against_measurements": "This method missed its check: for six elements, differences between mean shifts were 0.32 V off, where 0.25 was allowed and predicting no change gives 0.44. That supports a large change's direction, and not its size. The other quantities are unchecked. Measured with Gd alone, in other stacks: about −0.35 V from a cap of unknown dose, though +0.11 V without the gate's silicon overlayer (Caraveo-Frescas et al., Applied Physics Letters, 2012). No measured shift was compared for Th.", "limits": "There is no silicon channel, gate metal or fixed charge, and the layer was put at the interface by hand. The potentials have no explicit long-range electrostatics. PET-MAD's energies favour large dipoles more than r²SCAN's do, so it probably exaggerates differences between layers. The slab's free faces can set its gap. The melt's height is fixed by an assumed volume for each oxide, which the added thickness mostly repeats.", "note": "This is one small glass. Its step scatters from glass to glass by 0.6 to 1.2 V, depending on the layer, so only the mean of many is a prediction. A state's shares are of its weight inside VASP's PAW spheres, and another division would give other shares.", "zero_of_the_shifts": "The blank only adds HfO₂ to HfO₂, which should shift nothing, yet its vacuum step lies 0.26 ± 0.05 V from that of the stack with no layer, for an unknown cause. So the zero of these shifts is unsure by about that much, and those from the blank were mostly more negative than the measured ones.", "threshold_shift_of_all_cells_V": {"mean": -0.355, "standard_error": 0.073, "cells": 128, "mean_from_the_stack_with_no_layer": -0.09}, "r2SCAN": {"vacuum_step_hafnia_less_silica_eV": -0.614, "slab_gap_eV": 4.432, "highest_filled_state_shares": {"O": 0.94, "Si": 0.0, "Hf": 0.06, "Gd": 0.0, "Th": 0.0}, "lowest_empty_state_shares": {"O": 0.3, "Si": 0.06, "Hf": 0.41, "Gd": 0.18, "Th": 0.05}, "threshold_shift_V": -0.336, "largest_force_left_eV_per_angstrom": 0.119, "dopants": {"Gd": {"effective_coordination_number": 5.96, "oxygen_bond_angstrom": 2.339, "share_of_its_oxygens_on_Si": 0.39, "share_of_its_oxygens_on_Hf": 0.57}, "Th": {"effective_coordination_number": 6.45, "oxygen_bond_angstrom": 2.369, "share_of_its_oxygens_on_Si": 0.58, "share_of_its_oxygens_on_Hf": 0.25}}, "Si_O_Si_bridges": 41, "oxygens_on_one_Si": 13, "O_O_bonds": 0}, "structure_from_the_learned_potentials": {"cell_angstrom": [10.5, 10.5, 29.0], "elements": "O O O O Si O O Si O O O Si O O Si O O Si O O O O O O O O O O Si O Si O Si O O Si O Si O O O O Si O Si O O Si O O Si Si Si O O Si O O O O O Si Si O Si Si O Si Si Si O O O O O O O O O O Hf Hf Hf Hf Hf O Hf O O Hf Hf O O O O O O O O Hf O O O Hf Hf O Hf O O Hf Hf O Hf O O Hf O O O O O O Hf O O Hf Hf Hf O O Hf Hf Hf O Hf O O O O O O O O O O O Gd Th O O O O O O Gd O Gd O Gd Gd O O O Th Gd", "tags": "010000101011000010001100101101100111011101101010101010001111111000110110212121212221211122121222221122121221111222212111122112112111222211111221111111111111111111111", "positions_angstrom": [[1.927, 1.31, 7.533], [8.32, 8.653, 12.567], [3.949, 4.829, 5.762], [0.362, 1.265, 5.412], [1.901, 1.433, 5.9], [4.692, 8.739, 5.278], [8.225, 6.139, 11.56], [2.369, 4.428, 5.892], [1.586, 1.832, 12.164], [0.579, 6.617, 7.336], [4.232, 8.713, 12.311], [6.726, 5.515, 11.561], [9.398, 4.539, 7.113], [5.057, 4.369, 7.963], [8.849, 8.543, 5.958], [2.846, 0.21, 5.386], [1.794, 9.699, 12.164], [0.757, 1.27, 8.65], [10.086, 7.746, 5.236], [2.122, 8.178, 5.757], [9.979, 0.559, 12.128], [10.5, 7.32, 12.208], [7.41, 8.107, 5.325], [7.438, 3.297, 8.338], [5.565, 2.34, 9.577], [5.612, 6.641, 6.572], [4.729, 8.001, 9.569], [3.254, 10.164, 14.38], [5.364, 5.053, 6.532], [10.421, 4.266, 11.901], [5.184, 1.172, 10.565], [6.166, 9.104, 7.396], [8.04, 3.655, 6.861], [3.851, 1.735, 11.27], [0.163, 5.157, 9.455], [8.385, 7.402, 8.802], [9.86, 1.13, 7.845], [0.998, 0.452, 11.542], [6.159, 0.766, 11.796], [0.419, 2.633, 9.515], [2.357, 2.89, 5.338], [7.42, 6.235, 8.763], [9.041, 7.581, 11.61], [6.804, 4.389, 6.051], [2.834, 2.825, 11.88], [1.598, 4.3, 7.348], [5.718, 6.825, 11.715], [5.981, 8.136, 6.088], [5.409, 2.026, 14.117], [1.528, 5.65, 5.137], [6.414, 0.983, 13.401], [9.491, 1.085, 6.258], [6.076, 3.743, 9.051], [8.904, 10.156, 5.806], [3.611, 9.394, 7.584], [0.962, 7.053, 5.818], [6.718, 4.634, 12.91], [2.211, 3.95, 10.83], [9.042, 8.112, 10.059], [1.048, 0.258, 9.905], [6.174, 4.636, 10.375], [9.518, 1.084, 13.605], [4.327, 7.546, 11.089], [8.875, 8.168, 7.532], [4.966, 9.235, 8.475], [0.256, 5.11, 7.851], [3.042, 6.651, 11.289], [0.591, 3.928, 10.467], [3.306, 9.262, 5.984], [2.86, 9.121, 13.256], [5.092, 10.442, 9.527], [8.444, 2.309, 6.038], [2.548, 6.476, 23.801], [4.823, 8.918, 16.758], [2.544, 1.227, 23.804], [2.686, 6.888, 18.231], [6.046, 8.916, 23.859], [9.464, 10.425, 20.121], [4.293, 1.267, 21.849], [0.1, 5.785, 14.433], [9.547, 5.105, 22.329], [4.297, 2.52, 23.434], [0.798, 7.769, 23.431], [9.183, 9.284, 18.195], [7.795, 7.769, 23.431], [9.68, 2.453, 19.797], [0.935, 6.42, 19.51], [9.839, 7.733, 19.375], [7.796, 1.269, 21.849], [0.797, 2.519, 23.432], [0.766, 1.052, 19.695], [2.547, 8.917, 23.863], [0.224, 0.195, 17.753], [0.798, 3.99, 22.043], [0.792, 1.268, 21.847], [2.547, 3.668, 23.861], [9.545, 6.473, 23.801], [7.794, 6.519, 21.846], [6.18, 5.448, 20.115], [0.538, 1.371, 16.022], [6.045, 6.476, 23.801], [9.547, 3.665, 23.854], [2.104, 2.415, 19.061], [2.549, 10.355, 22.334], [5.692, 9.457, 18.585], [6.046, 1.227, 23.804], [6.046, 5.106, 22.33], [7.792, 2.785, 18.096], [2.54, 0.216, 20.241], [7.974, 6.571, 19.773], [6.073, 3.934, 18.189], [7.796, 9.242, 22.043], [6.046, 10.356, 22.334], [9.547, 8.913, 23.855], [6.047, 3.667, 23.858], [9.495, 3.888, 18.447], [4.294, 6.517, 21.844], [10.153, 2.4, 14.35], [7.349, 8.027, 18.523], [0.645, 5.124, 18.105], [3.201, 5.301, 15.718], [4.296, 3.99, 22.044], [4.296, 7.768, 23.431], [7.583, 0.037, 18.114], [5.981, 2.561, 19.763], [7.797, 2.52, 23.432], [7.711, 1.393, 19.67], [4.26, 6.181, 19.627], [4.296, 9.24, 22.045], [4.787, 8.061, 19.574], [3.941, 7.04, 16.529], [4.002, 1.797, 19.719], [9.548, 10.355, 22.332], [0.8, 9.242, 22.045], [2.547, 5.105, 22.331], [7.796, 3.992, 22.042], [9.223, 8.218, 16.527], [5.402, 6.798, 15.039], [6.141, 0.031, 20.262], [8.084, 6.897, 14.422], [4.518, 0.677, 18.169], [9.547, 1.223, 23.804], [0.796, 6.516, 21.847], [2.489, 5.443, 20.318], [9.592, 5.282, 20.173], [2.208, 7.8, 13.977], [4.413, 0.708, 15.845], [5.179, 4.274, 14.698], [0.072, 2.968, 17.008], [4.116, 3.98, 18.912], [7.954, 1.499, 13.506], [3.289, 3.776, 13.107], [5.048, 3.11, 16.636], [10.022, 10.444, 14.699], [6.376, 8.153, 13.538], [7.959, 5.338, 18.158], [8.821, 4.625, 13.952], [5.268, 6.006, 17.62], [2.417, 3.837, 17.334], [9.923, 8.057, 14.422], [2.42, 1.86, 16.081], [6.215, 10.155, 14.304], [7.285, 4.592, 15.615], [1.671, 5.753, 12.9], [7.35, 6.69, 16.442]]}, "structure_after_r2SCAN": {"cell_angstrom": [10.5, 10.5, 29.0], "elements": "O O O O Si O O Si O O O Si O O Si O O Si O O O O O O O O O O Si O Si O Si O O Si O Si O O O O Si O Si O O Si O O Si Si Si O O Si O O O O O Si Si O Si Si O Si Si Si O O O O O O O O O O Hf Hf Hf Hf Hf O Hf O O Hf Hf O O O O O O O O Hf O O O Hf Hf O Hf O O Hf Hf O Hf O O Hf O O O O O O Hf O O Hf Hf Hf O O Hf Hf Hf O Hf O O O O O O O O O O O Gd Th O O O O O O Gd O Gd O Gd Gd O O O Th Gd", "tags": "010000101011000010001100101101100111011101101010101010001111111000110110212121212221211122121222221122121221111222212111122112112111222211111221111111111111111111111", "positions_angstrom": [[1.927, 1.31, 7.533], [8.571, 8.53, 12.45], [3.949, 4.829, 5.762], [0.362, 1.265, 5.412], [1.901, 1.433, 5.9], [4.692, 8.739, 5.278], [8.408, 6.018, 11.451], [2.369, 4.428, 5.892], [1.678, 1.681, 12.093], [0.579, 6.617, 7.336], [4.314, 8.65, 12.209], [6.874, 5.489, 11.438], [9.398, 4.539, 7.113], [5.057, 4.369, 7.963], [8.849, 8.543, 5.958], [2.846, 0.21, 5.386], [1.814, 9.534, 12.085], [0.757, 1.27, 8.65], [10.086, 7.746, 5.236], [2.122, 8.178, 5.757], [10.038, 0.483, 12.009], [10.722, 7.096, 12.179], [7.41, 8.107, 5.325], [7.438, 3.297, 8.338], [5.478, 2.304, 9.478], [5.612, 6.641, 6.572], [4.679, 7.963, 9.507], [3.327, 10.182, 14.2], [5.364, 5.053, 6.532], [10.606, 4.183, 11.919], [5.298, 1.132, 10.525], [6.166, 9.104, 7.396], [8.04, 3.655, 6.861], [3.973, 1.564, 11.309], [0.24, 5.118, 9.459], [8.49, 7.366, 8.808], [9.86, 1.13, 7.845], [1.061, 0.322, 11.46], [6.405, 0.791, 11.652], [0.414, 2.6, 9.525], [2.357, 2.89, 5.338], [7.434, 6.274, 8.831], [9.297, 7.415, 11.542], [6.804, 4.389, 6.051], [2.923, 2.672, 11.814], [1.598, 4.3, 7.348], [5.926, 6.85, 11.54], [5.981, 8.136, 6.088], [5.554, 1.991, 13.931], [1.528, 5.65, 5.137], [6.6, 0.97, 13.266], [9.491, 1.085, 6.258], [6.057, 3.703, 9.029], [8.904, 10.156, 5.806], [3.611, 9.394, 7.584], [0.962, 7.053, 5.818], [6.838, 4.618, 12.796], [2.347, 3.781, 10.724], [9.364, 7.95, 9.994], [1.103, 0.194, 9.827], [6.195, 4.563, 10.355], [9.66, 1.021, 13.499], [4.432, 7.451, 11.032], [8.875, 8.168, 7.532], [4.966, 9.235, 8.475], [0.256, 5.11, 7.851], [3.27, 6.434, 11.36], [0.713, 3.886, 10.455], [3.306, 9.262, 5.984], [2.96, 9.055, 13.158], [5.216, 10.379, 9.537], [8.444, 2.309, 6.038], [2.67, 6.312, 23.524], [4.99, 8.768, 16.515], [2.666, 1.063, 23.527], [2.781, 6.73, 17.941], [6.167, 8.752, 23.582], [9.589, 10.275, 19.88], [4.415, 1.103, 21.572], [0.247, 5.656, 14.471], [9.668, 4.941, 22.052], [4.418, 2.356, 23.156], [0.919, 7.605, 23.154], [9.29, 9.173, 18.025], [7.916, 7.605, 23.154], [9.786, 2.292, 19.555], [1.053, 6.282, 19.254], [9.951, 7.573, 19.14], [7.917, 1.105, 21.572], [0.918, 2.355, 23.155], [0.9, 0.921, 19.445], [2.668, 8.753, 23.586], [0.376, 0.022, 17.548], [0.919, 3.826, 21.766], [0.914, 1.104, 21.57], [2.668, 3.504, 23.584], [9.666, 6.309, 23.524], [7.915, 6.355, 21.569], [6.296, 5.31, 19.843], [0.7, 1.24, 15.861], [6.166, 6.312, 23.524], [9.668, 3.501, 23.577], [2.23, 2.3, 18.886], [2.67, 10.191, 22.057], [5.804, 9.31, 18.354], [6.167, 1.063, 23.527], [6.168, 4.942, 22.053], [7.908, 2.668, 17.876], [2.651, 0.059, 19.979], [8.121, 6.434, 19.536], [6.2, 3.814, 17.952], [7.917, 9.078, 21.766], [6.168, 10.192, 22.056], [9.668, 8.749, 23.578], [6.168, 3.503, 23.581], [9.604, 3.752, 18.239], [4.416, 6.353, 21.567], [10.356, 2.31, 14.223], [7.463, 7.924, 18.368], [0.722, 5.001, 17.859], [3.258, 5.262, 15.359], [4.417, 3.826, 21.767], [4.417, 7.604, 23.154], [7.702, -0.079, 17.869], [6.1, 2.406, 19.501], [7.918, 2.356, 23.155], [7.82, 1.26, 19.417], [4.375, 6.024, 19.358], [4.418, 9.076, 21.768], [4.868, 7.907, 19.278], [4.016, 6.96, 16.257], [4.128, 1.664, 19.491], [9.669, 10.191, 22.054], [0.922, 9.078, 21.768], [2.668, 4.941, 22.054], [7.917, 3.828, 21.765], [9.303, 8.112, 16.375], [5.51, 6.694, 14.811], [6.266, -0.124, 20.01], [8.246, 6.764, 14.257], [4.632, 0.524, 17.968], [9.668, 1.059, 23.527], [0.917, 6.352, 21.57], [2.6, 5.298, 20.04], [9.719, 5.126, 19.933], [2.403, 7.747, 13.996], [4.57, 0.672, 15.665], [5.308, 4.208, 14.521], [0.193, 2.787, 16.868], [4.256, 3.844, 18.706], [8.116, 1.522, 13.449], [3.376, 3.61, 13.045], [5.115, 3.001, 16.436], [10.145, 10.359, 14.571], [6.564, 8.101, 13.392], [8.084, 5.214, 17.946], [8.979, 4.504, 13.837], [5.322, 5.848, 17.341], [2.543, 3.744, 17.137], [10.116, 7.955, 14.34], [2.558, 1.766, 15.94], [6.39, 10.125, 14.136], [7.357, 4.466, 15.502], [1.892, 5.598, 13.028], [7.425, 6.61, 16.273]]}, "run_times": ["melt and quench of 2 cells with the learned potential PET-MAD, 64 runs (165 atoms): 2,091 to 6,829 s each on 4 vCPUs (AMD EPYC, Intel Xeon).", "r²SCAN relaxation in VASP, 128 runs (165 atoms): 1,042 to 4,880 s each on 16 vCPUs (AMD EPYC, Intel Xeon).", "HSE06 single point in VASP, 4 runs (165 atoms): 1,781 to 2,546 s each on 16 vCPUs (AMD EPYC)."]}